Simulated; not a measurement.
{"formula": "Ba8Rh2Pt", "space_group": "C2/m", "property": "plasma frequency and Fermi velocity", "method": {"name": "r²SCAN+rVV10", "program": "The DFT code and BoltzTraP2 26.3.1", "known_error": "In our tests on 28 metals, its plasma frequencies missed the measured ones by 13% in the median and were mostly too high, most of all in the magnets Fe and FeSn, at 1.7 and 2.6 times the measured."}, "notes": ["BoltzTraP2 interpolated the bands from 2353 irreducible k-points. The sums over the Fermi surface are at 300 K, without spin–orbit coupling. The plasma frequency is Drude's, unscreened. All electrons are taken to have one mean free path λ, which isn't calculated. Correlations that make electrons heavier are left out."], "values": {"plasma_frequency_eV": 1.88, "rms_fermi_velocity_1e5_m_per_s": 2.99, "resistivity_times_mean_free_path_1e-16_ohm_m2": 43.7, "lowest_plasma_frequency_eV": 1.69, "highest_plasma_frequency_eV": 2.1, "resistivity_times_mean_free_path_along_best_axis_1e-16_ohm_m2": 36.2, "resistivity_times_mean_free_path_along_worst_axis_1e-16_ohm_m2": 53.4}, "structure": {"cell": {"a": 14.749, "b": 9.037, "c": 7.65, "beta": 90.92}, "sites": [["Ba", "4i", 0.1347, 0, 0.3019], ["Ba", "4i", 0.3832, 0, 0.7002], ["Ba", "8j", 0.1343, 0.2339, 0.8351], ["Rh", "4i", 0.2734, 0, 0.9766], ["Pt", "2a", 0, 0, 0]], "relaxed_in": "r²SCAN+rVV10", "starting_structure": "a calculated one from the Alexandria database"}, "ground_state": {"method": "r²SCAN+rVV10", "program": "dft", "energy_above_hull_meV_per_atom": 40, "magnetic_order": "none"}, "notes_on_the_results": {"notes": ["The plasma frequency is 2.10 eV at 14° from [101], 1.83 along b and 1.69 at 21° from [10−1], with a root mean square of 1.88. On their own k-mesh, these sums have 0.70 states per eV and atom at the Fermi level.", "The resistivity times λ is 36.2 × 10⁻¹⁶ Ω m² at 12° from [101], 44.6 along b and 53.4 at 23° from [10−1], with a harmonic mean of 43.7."]}, "run_times": {"this_property": ["r²SCAN+rVV10 single point with band energies, 10 runs (11 atoms, 90 k-points): from 13 s (bands at 46 k-points) to 96 s (bands at 872 k-points) on 16 vCPUs (AMD EPYC), summing to 9.6 min.", "BoltzTraP2, band interpolation and Boltzmann transport, 5 runs (11 atoms, 7 bands): from 2 s (46 irreducible k-points) to 23 s (2,353 irreducible k-points) on 4 vCPUs (Intel Xeon), summing to 33 s.", "Together these used 2.6 vCPU-hours."]}}